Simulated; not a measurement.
{"property": "hyperfine couplings of a paramagnetic defect, as ESR and ENDOR would see them", "host": "β-Ga₂O₃", "formula": "Ga2O3", "defect": "F on a site of O next to Li on a site of Ga", "symbol": "F_O–Li_Ga", "charge": 0, "spin_S": "1/2", "lies_on": "site 1 of Ga's 2 kinds (4 O at a mean 1.84 Å in the crystal) and site 1 of O's 3 kinds (3 Ga at a mean 1.91 Å in the crystal)", "method": "Every coupling is calculated by DFT, and not measured, in the plane-wave PAW program VASP 6.6.1 (a patched build), with the tensors as in Szász, Hornos, Marsman and Gali (Phys. Rev. B 88, 075202). Each is under its method's name: the screened hybrid HSE06; DD-PBE0, an unscreened hybrid with a share of 1/ε∞ = 0.265 of exact exchange (with ε∞ from r²SCAN in our DFT code); the meta-GGA r²SCAN; or the GGA PBEsol. With less exact exchange a trapped carrier tends to spread further. The cell has 170 sites, on r²SCAN's lattice from our DFT code, with the Γ point alone, a cutoff of 435 eV and the PAW files F, Ga_d_GW, Li_sv_GW and O. The starting structure and the spin came from an earlier search over sites, shapes and spins, in r²SCAN and HSE06 in our DFT code. HSE06 relaxed it at that spin, aiming at forces under 0.05 eV/Å. Each method was then made self-consistent at that one structure and spin, from HSE06's orbitals. The contact term includes VASP's perturbative term for the core's polarisation at F and O, which VASP finds with a GGA's potential in every method. It leaves out the frozen core's polarisation at Ga. The calculation is scalar-relativistic, with no spin–orbit coupling, and so has no g shift and no orbital term. It has no vibrations either. Nuclear spins, moments and abundances are from EasySpin's table, after Stone (IAEA INDC(NDS)-0658 and 0650).", "lab_check": "For nuclei other than transition-metal guests' own, the method passed its check against 73 measured couplings of 45 centres: HSE06's median error in a coupling's size was 7%, with 65 within 30%. DD-PBE0's was 7%, r²SCAN's 10% and PBEsol's 19%. HSE06's median error in 16 measured quadrupole couplings' sizes was 8%, and 58 of 71 centres had the point group of their source's model. Signs weren't checked, and many of the measured values were read from abstracts or from others' tables. Another 8 measured centres have no finished calculation.", "known_error": "In tests in HSE06 on a few centres, the largest coupling of the atom with the most spin changed by up to 7% in a cell twice as large (5 centres, in SiC, AlN, Si₃N₄ and HfO₂), by up to 3% with a higher cutoff and finer grids (9 centres), and by under 1% when relaxed further (10). In the first two of those tests, weaker couplings changed by up to 11% and 6%. All of those were at the Γ point. For five more centres in smaller cells of InGaZnO₄, In₂O₃ and ZnO, three of them at a mean-value point, the higher cutoff and finer grids changed none by over 4%. In narrower gaps the spin reaches further, and the errors are larger: for Se⁺ in Si, in PBEsol, 512 sites on a mesh changed the nearest Si's coupling by about 20%, and a weaker one by over a factor of two. Each PAW file was tested on a few small radicals or free ions, against all-electron X2C in PySCF in the same functional, with the coupling's operator by our own code. Each isotope below has VASP's error in a for the worst test with s-like spin, and for the worst with pure p or d spin, whose a comes from polarisation alone, where there was such a test. Those errors are percentages of the all-electron HSE06 value, and a positive one lies on the side away from zero. With p or d spin, much of r²SCAN's and PBEsol's difference from HSE06 in a is this error in the core's treatment, so b and the atoms' spins compare the functionals more fairly. The field gradients weren't tested in that way. Quadrupole couplings of B, Zn, Ga, Ge and In may be somewhat off. Searching 61 defects again, with three times the random moves, found a lower state at 7 of their 183 stable charges (4%).", "definitions": "Couplings are for H = S·A·I, with the state's whole spin S, and include the sign of the isotope's magnetic moment. The isotropic part a is the contact term. The axial part b is half of the dipolar principal value of largest size, so an axial tensor has a + 2b along its axis and a − b across it. At g = 2, 28.0 MHz splits a line by 1 mT. Vzz is the electric field gradient's principal value of largest size, and η is |Vxx − Vyy|/|Vzz|. In the methods other than HSE06, b and Vzz are from the principal values whose axes lie nearest to HSE06's. An atom's spin is the net spin, in electrons, of all the space that is nearer to it than to any other atom, so a vacancy's is shared among its neighbours. The parts by angular momentum are those within its PAW sphere, which misses much of a diffuse orbital and can take in some of a neighbour's. Places are in Å from the defect's middle. They and the axes are in the Cartesian frame of the primitive cell below. A small v is a vacancy.", "notes": ["The quadrupole coupling of Li may be somewhat too large. "], "structure_in_HSE06": {"in_words": "One F lies on a 3-fold site of O, with 1 Li at 1.93 Å, 2 Ga at 2.02 to 2.03 Å and 1 O at 2.57 Å. One Li lies on a 4-fold site of Ga, with 3 O at 1.82 to 1.95 Å and 1 F at 1.93 Å. Those two atoms are 1.93 Å apart.", "atoms_as_element_x_y_z_spin": ["F 0.19 0.04 0.95 0.00", "Li -0.19 -0.04 -0.95 0.00", "O -1.28 -1.48 -1.14 0.00", "O 1.17 0.04 -2.24 0.00", "O -1.24 1.57 -1.21 0.84", "Ga -0.15 1.61 2.18 0.00", "Ga -0.16 -1.55 2.16 0.00", "O -0.31 0.04 3.47 0.00"]}, "spin_on_all_atoms_by_element": {"HSE06": {"F": 0.0, "Ga": -0.02, "Li": 0.0, "O": 1.02}, "DD-PBE0": {"F": 0.0, "Ga": -0.02, "Li": 0.0, "O": 1.02}, "r²SCAN": {"F": 0.0, "Ga": -0.02, "Li": 0.0, "O": 1.03}, "PBEsol": {"F": 0.0, "Ga": -0.02, "Li": 0.0, "O": 1.02}}, "isotopes": {"¹⁹F": {"I": "1/2", "γ/2π_MHz/T": 40.078, "natural_abundance_percent": 100.0, "tests_on_radicals": {"with s-like spin": {"all_electron_a_in_HSE06_MHz": 999, "VASP's_error_percent": {"HSE06": -1, "r²SCAN": 7, "PBEsol": 0}}, "with pure p spin": {"all_electron_a_in_HSE06_MHz": 153, "VASP's_error_percent": {"HSE06": 32, "r²SCAN": 205, "PBEsol": 59}}, "VASP's_error_in_b_in_HSE06_percent": 1}}, "⁷Li": {"I": "3/2", "γ/2π_MHz/T": 16.548, "Q_barn": -0.04, "natural_abundance_percent": 92.41, "tests_on_radicals": {"with s-like spin": {"all_electron_a_in_HSE06_MHz": 385, "VASP's_error_percent": {"HSE06": -5, "r²SCAN": -7, "PBEsol": -4}}}}, "¹⁷O": {"I": "5/2", "γ/2π_MHz/T": -5.774, "Q_barn": -0.0256, "natural_abundance_percent": 0.038, "tests_on_radicals": {"with s-like spin": {"all_electron_a_in_HSE06_MHz": -275, "VASP's_error_percent": {"HSE06": 3, "r²SCAN": 15, "PBEsol": 6}}, "with pure p spin": {"all_electron_a_in_HSE06_MHz": -58.8, "VASP's_error_percent": {"HSE06": 5, "r²SCAN": 69, "PBEsol": 19}}, "VASP's_error_in_b_in_HSE06_percent": 2}}, "⁶⁹Ga": {"I": "3/2", "γ/2π_MHz/T": 10.248, "Q_barn": 0.171, "natural_abundance_percent": 60.108, "tests_on_radicals": {"with s-like spin": {"all_electron_a_in_HSE06_MHz": 1783, "VASP's_error_percent": {"HSE06": -1, "r²SCAN": -3, "PBEsol": 0}}, "with pure p spin": {"all_electron_a_in_HSE06_MHz": -310, "VASP's_error_percent": {"HSE06": 22, "r²SCAN": 31, "PBEsol": 5}}, "VASP's_error_in_b_in_HSE06_percent": -2}}}, "about_the_shells": "No symmetry was imposed on the runs. The approximate point group has those of the crystal's operations that keep the nearby atoms within 0.07 Å (0.2 Å in a flexible network, if its bonds match), and the main spins and their couplings within 15%, in HSE06 or on a mesh if one was run. Spins and tensors are averaged over it, since the supercell and its k-point often have less symmetry than the defect. Where they split like nuclei by more than that, the group found is too low. A shell is the nuclei of one element that lie about as far from the defect's middle and whose principal values match within about 5% of the largest, by symmetry or by chance. Its values are their mean, and its place, neighbours and axis are those of one of them. Only the defect's own atoms, those with the most spin and the most strongly coupled are given, and none that lies nearly as close to the defect's image in the next cell. The values are for one frozen structure, whose spin can be gathered on fewer atoms than ESR finds. A real centre that hops or tunnels between like distortions shows their average, and one on another of the host's sites may differ.", "approximate_point_group": "C1", "shells": [{"nucleus": "¹⁹F", "count": 1, "role": "the defect's own", "place_Å": "0.19 0.04 0.95", "from_the_nearest_atom_with_the_most_spin_Å": 3.01, "neighbours": "1 Li at 1.93 Å and 2 Ga at 2.02 to 2.03 Å", "spin_on_each_atom": {"HSE06": 0.001, "DD-PBE0": 0.001, "r²SCAN": 0.001, "PBEsol": 0.001}, "spin_in_its_sphere_in_HSE06": {"p": 0.001}, "isotropic_a_MHz": {"HSE06": -1.13, "DD-PBE0": -0.82, "r²SCAN": -2.56, "PBEsol": -2.59}, "core's_part_of_a_in_HSE06_MHz": -1.58, "axial_b_MHz": {"HSE06": 4.66, "DD-PBE0": 4.69, "r²SCAN": 4.3, "PBEsol": 3.98}, "principal_values_in_HSE06_MHz": [8.18, -5.88, -5.69], "axis_of_b_in_HSE06": "0.48 -0.45 0.76"}, {"nucleus": "⁷Li", "count": 1, "role": "the defect's own", "place_Å": "-0.19 -0.04 -0.95", "from_the_nearest_atom_with_the_most_spin_Å": 1.95, "neighbours": "3 O at 1.82 to 1.95 Å and 1 F at 1.93 Å", "spin_on_each_atom": {"HSE06": -0.003, "DD-PBE0": -0.003, "r²SCAN": -0.004, "PBEsol": -0.002}, "spin_in_its_sphere_in_HSE06": {"p": -0.001}, "isotropic_a_MHz": {"HSE06": -2.91, "DD-PBE0": -2.97, "PBEsol": -2.07}, "axial_b_MHz": {"HSE06": 2.88, "DD-PBE0": 2.91, "r²SCAN": 2.58, "PBEsol": 2.0}, "principal_values_in_HSE06_MHz": [-6.18, -5.41, 2.84], "axis_of_b_in_HSE06": "-0.54 0.83 -0.15", "quadrupole_coupling_eQVzz/h_MHz": {"HSE06": 0.18, "DD-PBE0": 0.18, "r²SCAN": 0.18, "PBEsol": 0.15}}, {"nucleus": "¹⁷O", "count": 1, "role": "the one with the most spin in HSE06", "place_Å": "-1.24 1.57 -1.21", "neighbours": "2 Ga at 1.89 to 2.02 Å and 1 Li at 1.95 Å", "spin_on_each_atom": {"HSE06": 0.839, "DD-PBE0": 0.849, "r²SCAN": 0.757, "PBEsol": 0.6}, "spin_in_its_sphere_in_HSE06": {"s": 0.013, "p": 0.678}, "isotropic_a_MHz": {"HSE06": -58.6, "DD-PBE0": -59.7, "r²SCAN": -102, "PBEsol": -29.1}, "core's_part_of_a_in_HSE06_MHz": 109, "axial_b_MHz": {"HSE06": -128, "DD-PBE0": -129, "r²SCAN": -117, "PBEsol": -90.5}, "principal_values_in_HSE06_MHz": [-314, 70.5, 67.7], "axis_of_b_in_HSE06": "-0.25 -0.01 0.97", "quadrupole_coupling_eQVzz/h_MHz": {"HSE06": -12.7, "DD-PBE0": -12.9, "r²SCAN": -11.0, "PBEsol": -7.2}, "η_in_HSE06": 0.51}, {"nucleus": "⁶⁹Ga", "count": 1, "place_Å": "-0.18 3.10 -0.84", "from_the_nearest_atom_with_the_most_spin_Å": 1.89, "neighbours": "4 O at 1.82 to 1.89 Å", "spin_on_each_atom": {"HSE06": -0.006, "DD-PBE0": -0.006, "r²SCAN": -0.007, "PBEsol": -0.004}, "spin_in_its_sphere_in_HSE06": {"s": -0.005, "p": -0.01, "d": 0.005}, "isotropic_a_MHz": {"HSE06": -81.2, "DD-PBE0": -80.9, "r²SCAN": -82.2, "PBEsol": -69.9}, "axial_b_MHz": {"HSE06": 1.35, "DD-PBE0": 1.37, "r²SCAN": 1.44, "PBEsol": 1.39}, "principal_values_in_HSE06_MHz": [-83.8, -81.4, -78.5], "quadrupole_coupling_eQVzz/h_MHz": {"HSE06": -23.9, "DD-PBE0": -24.2, "r²SCAN": -22.1, "PBEsol": -19.9}, "η_in_HSE06": 0.9}, {"nucleus": "¹⁷O", "count": 1, "place_Å": "-0.69 1.57 -3.69", "from_the_nearest_atom_with_the_most_spin_Å": 2.54, "neighbours": "3 Ga at 1.85 to 1.99 Å", "spin_on_each_atom": {"HSE06": 0.116, "DD-PBE0": 0.11, "r²SCAN": 0.152, "PBEsol": 0.174}, "spin_in_its_sphere_in_HSE06": {"s": 0.004, "p": 0.104}, "isotropic_a_MHz": {"HSE06": -28.9, "DD-PBE0": -29.1, "r²SCAN": -35.4, "PBEsol": -21.0}, "core's_part_of_a_in_HSE06_MHz": 17.4, "axial_b_MHz": {"HSE06": -20.6, "DD-PBE0": -19.7, "r²SCAN": -26.0, "PBEsol": -28.0}, "principal_values_in_HSE06_MHz": [-70.2, -8.28, -8.21], "axis_of_b_in_HSE06": "-0.23 0.01 0.97", "quadrupole_coupling_eQVzz/h_MHz": {"HSE06": 3.68, "DD-PBE0": 3.79, "r²SCAN": 2.9, "PBEsol": 2.72}, "η_in_HSE06": 0.09}, {"nucleus": "⁶⁹Ga", "count": 1, "place_Å": "-3.23 1.55 -1.49", "from_the_nearest_atom_with_the_most_spin_Å": 2.02, "neighbours": "6 O at 1.92 to 2.08 Å", "spin_on_each_atom": {"HSE06": -0.006, "DD-PBE0": -0.006, "r²SCAN": -0.007, "PBEsol": -0.005}, "spin_in_its_sphere_in_HSE06": {"s": -0.003, "p": -0.006}, "isotropic_a_MHz": {"HSE06": -55.2, "DD-PBE0": -54.7, "r²SCAN": -56.8, "PBEsol": -53.9}, "axial_b_MHz": {"HSE06": -0.43, "DD-PBE0": -0.44, "r²SCAN": -0.57, "PBEsol": -0.43}, "principal_values_in_HSE06_MHz": [-56.0, -55.1, -54.4], "axis_of_b_in_HSE06": "0.96 0.17 -0.24", "quadrupole_coupling_eQVzz/h_MHz": {"HSE06": -10.1, "DD-PBE0": -10.2, "r²SCAN": -8.75, "PBEsol": -7.41}, "η_in_HSE06": 0.87}, {"nucleus": "⁶⁹Ga", "count": 1, "place_Å": "-1.64 0.04 -4.12", "from_the_nearest_atom_with_the_most_spin_Å": 3.31, "neighbours": "4 O at 1.82 to 1.86 Å", "spin_on_each_atom": {"HSE06": -0.002, "DD-PBE0": -0.002, "r²SCAN": -0.002, "PBEsol": -0.001}, "spin_in_its_sphere_in_HSE06": {"s": -0.001, "p": -0.001, "d": 0.001}, "isotropic_a_MHz": {"HSE06": -14.9, "DD-PBE0": -14.3, "r²SCAN": -21.1, "PBEsol": -21.7}, "axial_b_MHz": {"HSE06": 0.48, "DD-PBE0": 0.47, "r²SCAN": 0.61, "PBEsol": 0.66}, "principal_values_in_HSE06_MHz": [-15.5, -15.2, -13.9], "axis_of_b_in_HSE06": "-0.10 0.32 0.94", "quadrupole_coupling_eQVzz/h_MHz": {"HSE06": 16.4, "DD-PBE0": 16.4, "r²SCAN": 16.3, "PBEsol": 16.3}, "η_in_HSE06": 0.63}, {"nucleus": "⁶⁹Ga", "count": 1, "place_Å": "-1.65 3.09 -4.15", "from_the_nearest_atom_with_the_most_spin_Å": 3.33, "neighbours": "4 O at 1.83 to 1.86 Å", "spin_on_each_atom": {"HSE06": -0.002, "DD-PBE0": -0.002, "r²SCAN": -0.002, "PBEsol": -0.001}, "spin_in_its_sphere_in_HSE06": {"s": -0.001, "p": -0.001}, "isotropic_a_MHz": {"HSE06": -14.3, "DD-PBE0": -13.8, "r²SCAN": -20.5, "PBEsol": -19.6}, "axial_b_MHz": {"HSE06": 0.49, "DD-PBE0": 0.49, "r²SCAN": 0.62, "PBEsol": 0.64}, "principal_values_in_HSE06_MHz": [-14.9, -14.7, -13.4], "axis_of_b_in_HSE06": "-0.12 -0.28 0.95", "quadrupole_coupling_eQVzz/h_MHz": {"HSE06": 16.0, "DD-PBE0": 16.0, "r²SCAN": 15.7, "PBEsol": 15.7}, "η_in_HSE06": 0.89}], "agreement_between_methods": {"about": "Each is against HSE06. The overlap is 1 − Σ|s − s′|/Σ(|s| + |s′|) over all atoms, and is 1 where their spins are the same. The counts and the mean are over the shells above that have a principal value of 5 MHz or more in HSE06, and the mean is of the changes' sizes, in the principal value whose axis lies nearest to that of HSE06's largest. DD-PBE0 has nearly HSE06's share of exact exchange in this host, so their agreement is little test.", "DD-PBE0": {"overlap_of_the_atoms'_spins": 0.99, "shells_with_the_same_sign_of_a": "8 of 8", "same_strongest_shell": true, "mean_change_in_the_largest_principal_value_percent": 2}, "r²SCAN": {"overlap_of_the_atoms'_spins": 0.92, "shells_with_the_same_sign_of_a": "7 of 7", "same_strongest_shell": true, "mean_change_in_the_largest_principal_value_percent": 21}, "PBEsol": {"overlap_of_the_atoms'_spins": 0.77, "shells_with_the_same_sign_of_a": "8 of 8", "same_strongest_shell": true, "mean_change_in_the_largest_principal_value_percent": 26}}, "host_crystal": {"space_group": "C2/m", "primitive_cell_Å": ["0.0000 3.0398 0.0000", "-1.3888 0.0000 5.6410", "6.1283 -1.5199 0.0022"], "supercell_matrix": [[-2, -2, -1], [-4, 1, 0], [1, -1, -2]], "nearest_image_Å": 12.6}, "run_times": ["a rough start in PBEsol or PBEsol+U, an HSE06 relaxation, and the couplings in HSE06 and then in the three other methods, in VASP (170 atoms): 9,064 s on 32 vCPUs (AMD EPYC)."]}